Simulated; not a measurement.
{"formula": "VAl10", "space_group": "Fd-3m", "property": "orbital make-up of the electronic states", "method": {"name": "r²SCAN, with Löwdin's projections of the states", "program": "our DFT code", "known_error": "In our tests on 61 crystals, our DFT code and VASP agreed within 0.05 eV on a centre and 1 point on a share nine times in ten, but another choice of orbitals often changes a share by 10 to 60% of itself, and typically moves a centre by 0.1 eV, or by 0.3 for an early metal's d and 0.7 for a metal's p."}, "notes": ["Our DFT code projects the states on free atoms' orbitals, made orthogonal by Löwdin's method, and our own script averages over energy, so counts and shares are approximate.", "A shell's centre is the mean energy of the middle 80% of its filled states, over all its element's atoms, and its marks are the means around their 10% and 90% points. Its count includes its share of the bonds, so a formally empty shell has one too.", "Energies are from the Fermi level, and states are counted down to −17 eV. A shell may have gaps between its marks, so its centre is a mean and needn't be a level. Weight in a distant band can pull a mark far out, and the centre too.", "Densities of states are of both spins, and are converged to about 5%, except beside narrow peaks and in dips. Those at the Fermi level are averaged over about 0.1 eV, so beside a steep edge they take in its tail.", "The rest of the states lies in shells that aren't named, such as most elements' outer s, or in no orbital, as between the atoms. Most metals' empty p shells aren't projected on, so their neighbours' counts and shares take in part of that weight."], "structure": {"origin_choice": 2, "cell": {"a": 14.336}, "sites": [["V", "16c", 0, 0, 0], ["Al", "16d", 0.5, 0.5, 0.5], ["Al", "48f", 0.2648, 0.125, 0.125], ["Al", "96g", 0.0597, 0.0597, 0.8233]], "relaxed_in": "r²SCAN", "starting_structure": "a calculated one from the Materials Project"}, "values": {"filled_shells": {"V 3d": {"electrons_per_atom": 4.3, "centre_eV": -1.97, "lower_mark_eV": -4.3, "upper_mark_eV": -0.6}, "Al 3p": {"electrons_per_atom": 2.1, "centre_eV": -4.15, "lower_mark_eV": -8.6, "upper_mark_eV": -1.0}}, "states_at_the_fermi_level_per_eV_per_atom": 0.4, "mean_states_per_eV_per_atom_in_ranges_from_the_fermi_level": {"−1.5 to 0 eV": 0.34, "−0.3 to 0 eV": 0.33, "0 to 0.3 eV": 0.28, "0 to 1.5 eV": 0.44}, "shares_at_the_fermi_level_percent": {"Al 3p": 52, "V 3d": 22, "the rest": 26}, "states_at_the_fermi_level_per_eV_per_atom_of_its_element": {"V 3d": 1.0, "Al 3p": 0.23}}, "ground_state": {"method": "r²SCAN", "program": "our DFT code", "energy_above_hull_meV_per_atom": 25, "magnetic_order": "none"}, "notes_on_the_results": {"notes": ["Within 1.5 eV of the Fermi level the density of states, per eV and atom and averaged over about 0.1 eV, is highest (0.63) at +0.90 eV. Within 1.5 eV of the Fermi level it is lowest (0.19) at −0.30 eV."]}, "run_times": {"this_property": ["Our DFT code, r²SCAN single point with density of states (44 atoms, 5×5×5 k-mesh, 8×8×8 k-mesh for the density of states): 28 s on 16 vCPUs (AMD EPYC)."]}}